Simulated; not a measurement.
{"formula": "La2FeZnN", "space_group": "P4/mmm", "property": "orbital make-up of the electronic states", "method": {"name": "r²SCAN, with Löwdin's projections of the states", "program": "our DFT code", "known_error": "In our tests on 61 crystals, our DFT code and VASP agreed within 0.05 eV on a centre and 1 point on a share nine times in ten, but another choice of orbitals often changes a share by 10 to 60% of itself, and typically moves a centre by 0.1 eV, or by 0.3 for an early metal's d and 0.7 for a metal's p."}, "notes": ["Our DFT code projects the states on free atoms' orbitals, made orthogonal by Löwdin's method, and our own script averages over energy, so counts and shares are approximate.", "A shell's centre is the mean energy of the middle 80% of its filled states, over all its element's atoms, and its marks are the means around their 10% and 90% points. Its count includes its share of the bonds, so a formally empty shell has one too.", "What a shell has below the lowest energy that is counted, as in the 2s bands of N, O and F, is left out, so its count can be short.", "In our tests against measurement (in arXiv:1505.05245 and arXiv:2007.11150), r²SCAN put the d states of Zn and Cd 1.6 to 3.2 eV too high.", "Energies are from the Fermi level, and states are counted down to −12 eV, or −17 for Zn 3d. A shell may have gaps between its marks, so its centre is a mean and needn't be a level. Weight in a distant band can pull a mark far out, and the centre too.", "Densities of states are of both spins, and are converged to about 5%, except beside narrow peaks and in dips. Those at the Fermi level are averaged over about 0.1 eV, so beside a steep edge they take in its tail.", "The rest of the states lies in shells that aren't named, such as most elements' outer s, or in no orbital, as between the atoms. Most metals' empty p shells aren't projected on, so their neighbours' counts and shares take in part of that weight.", "The d shell of La is wide enough to take in part of the neighbours' states, so its weight in the filled states and at the Fermi level can be too high.", "The f shell of La is empty in the free atom, so its count is mixed in from other states, and its weight in the filled states and at the Fermi level depends much on the projection.", "The remaining notes are on the crystal's structure and ground state.", "r²SCAN can give a metal moments that are too large, or that the real one lacks, and can choose the wrong order.", "r²SCAN puts the magnetic metals Cr, Fe and Co too low in energy beside many of their compounds, so this crystal's energy above the hull may be too high."], "values": {"filled_shells": {"La 5d": {"electrons_per_atom": 2.3, "centre_eV": -2.0, "lower_mark_eV": -4.8, "upper_mark_eV": -0.4}, "La 4f": {"electrons_per_atom": 0.2, "centre_eV": -1.71, "lower_mark_eV": -4.6, "upper_mark_eV": -0.3}, "Fe 3d": {"electrons_per_atom": 6.5, "centre_eV": -2.78, "lower_mark_eV": -5.2, "upper_mark_eV": -1.0}, "Zn 3d": {"electrons_per_atom": 9.9, "centre_eV": -7.29, "lower_mark_eV": -7.3, "upper_mark_eV": -7.2}, "N 2p": {"electrons_per_atom": 4.1, "centre_eV": -4.29, "lower_mark_eV": -6.2, "upper_mark_eV": -2.2}}, "states_at_the_fermi_level_per_eV_per_atom": 0.36, "mean_states_per_eV_per_atom_in_ranges_from_the_fermi_level": {"−1.5 to 0 eV": 0.62, "−0.3 to 0 eV": 0.38, "0 to 0.3 eV": 0.62, "0 to 1.5 eV": 0.84}, "shares_at_the_fermi_level_percent": {"La 5d": 52, "Fe 3d": 16, "La 4f": 8, "N 2p": 2, "the rest": 21}, "states_at_the_fermi_level_per_eV_per_atom_of_its_element": {"La 5d": 0.48, "La 4f": 0.07, "Fe 3d": 0.3, "Zn 3d": 0.008, "N 2p": 0.038}}, "structure": {"cell": {"a": 5.317, "c": 3.681}, "sites": [["La", "2e", 0, 0.5, 0.5], ["Fe", "1a", 0, 0, 0], ["Zn", "1c", 0.5, 0.5, 0], ["N", "1b", 0, 0, 0.5]], "relaxed_in": "r²SCAN", "starting_structure": "a calculated one from the Alexandria database"}, "ground_state": {"method": "r²SCAN", "program": "our DFT code", "energy_above_hull_meV_per_atom": 79, "magnetic_order": "antiferromagnetic"}, "notes_on_the_results": {"notes": ["Within 1.5 eV of the Fermi level the density of states, per eV and atom and averaged over about 0.1 eV, is highest (1.54) at the upper end of that range. Within 1.5 eV of the Fermi level it is lowest (0.28) at the lower end of that range."]}, "run_times": {"this_property": ["Our DFT code, r²SCAN single point with density of states (10 atoms, 245 k-points, 1,521-point k-mesh for the density of states, spin-polarised): 22 s on 16 vCPUs (AMD EPYC)."]}}